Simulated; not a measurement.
{"formula": "YAuSi2", "space_group": "Cmcm", "property": "optical response and colour of a metal", "method": {"name": "r²SCAN", "program": "dft", "known_error": "In our tests on 21 metals, its reflectance near 633 nm missed the measured one by 4 percentage points in the median, but by 19 to 28 in copper, TiN and AuAl₂, and in an earlier test by 38 in VN."}, "notes": ["The spectrum is that of independent particles, without local fields or spin–orbit coupling. The free electrons' damping isn't calculated, but taken as 0.1 eV. The transitions between bands are smeared by 0.1 eV, and their lifetimes, which would smooth peaks and dips, are left out.", "A reflectance is a flat surface's at normal incidence, and the colour is that of its mirror reflection in daylight. They and ε are means over polarisations. The film is free-standing and has that mean ε, and the sunlight is AM1.5G. The sphere is far smaller than the wavelength, and a value for a range is a mean over photon energy.", "r²SCAN puts the filled d bands of Au too high, so any transitions from them begin too low, in a true metal by some tenths of an eV.", "The lowest plasmon is taken as the first energy at which ε₁ rises through zero with an ε₂ under 2, or under 5 if that zero is sharp. The strongest peak of energy loss can lie far higher. Over 8 eV ε₁ often grazes zero, so the plasmon can be many eV wide, and another zero could have counted. Its energy hasn't been tested against measurement."], "structure": {"cell": {"a": 4.19, "b": 16.952, "c": 4.227}, "sites": [["Y", "4c", 0, 0.0969, 0.25], ["Au", "4c", 0, 0.7548, 0.25], ["Si", "4c", 0, 0.3337, 0.25], ["Si", "4c", 0, 0.4688, 0.25]], "relaxed_in": "r²SCAN", "starting_structure": "a calculated one from the Alexandria database"}, "values": {"unscreened_plasma_energy_of_free_electrons_eV": 4.43, "least_unscreened_plasma_energy_over_polarisations_eV": 4.07, "polarisation_of_plasmon_and_onset": "along c", "lowest_plasmon_eV": 15.03, "interband_onset_eV": null, "reflectance_percent": {"450 nm": 54, "550 nm": 54, "633 nm": 53, "650 nm": 54}, "permittivity_at_633_nm": {"ε1": 0.71, "ε2": 21}, "interband_ε2": {"0.5 eV": 55, "0.75 eV": 39, "1 eV": 33, "1.25 eV": 28, "1.5 eV": 24, "2 eV": 21, "3 eV": 16, "5 eV": 7.1}, "colour_CIELAB": {"L*": 78, "a*": 0, "b*": 0, "C*": 0}, "sunlight_absorbed_by_an_opaque_piece_percent": 41, "daylight_through_a_10_nm_film_percent": 21, "width_of_hyperbolic_range_eV": 0.0, "absorption_of_a_small_sphere_in_water_um2_per_um3": {"400 to 700 nm": 13, "700 to 1350 nm": 5.3}, "mean_interband_ε2_from_800_to_2500_nm": 34}, "ground_state": {"method": "r²SCAN", "program": "dft", "energy_above_hull_meV_per_atom": 107, "magnetic_order": "none"}, "notes_on_the_results": {"notes": ["The free electrons' plasma energy is 4.43 eV (4.1 along a, 4.3 along b and 4.9 along c). The plasmon is given for light polarised along c, where the crystal conducts best. That polarisation's ε₁ first rises through zero at 1.05 eV, but with an ε₂ of 35 that is too damped to count as a plasmon. The lowest zero that is sharp, or has little loss, is the plasmon at 15.03 eV.", "For light polarised along c, the ε₂ of the transitions between bands is already over 1 at 0.3 eV, the lowest energy that is looked at, so no onset is given. A clear window, in which it stays under 1 just above the plasmon, is looked for only where the plasmon lies under 5 eV.", "At 633 nm, by axis, ε is 2.2 + 16i along a, 2.6 + 21i along b and −2.7 + 26i along c. Depending on the polarisation, it reflects 48% along a, 52% along b and 60% along c, a contrast of 12 points.", "The absorption of a small sphere of it in water has no strong, clear peak between 0.5 and 5 eV, but rises to 71 μm² per μm³ by 5 eV. The sphere's plasmon needs ε₁ near −3.5 and a small ε₂.", "From 1.29 eV to 3.28 eV, ε₁ is negative for one polarisation and positive for another. But to count as hyperbolic it has to be larger in size than ε₂ in both, and no such range is 0.05 eV wide. Within that stretch it comes nearest at 2.32 eV, where ε is 3.4 + 16i along a, 1.0 + 21i along b and −5.7 + 23i along c."]}, "run_times": {"this_property": ["r²SCAN single point with independent-particle optics (8 atoms, 384 k-points, 192-point k-mesh for the optics, 95 bands, k·p interpolation between the k-points): 51 s on 4 vCPUs (AMD EPYC)."]}}